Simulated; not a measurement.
{"film": "amorphous Ge₂As₃Se₅", "guest": "V", "charge": "0", "method": "Plane-wave PAW DFT in our DFT code, at Γ, in fixed periodic cells with one added atom of the guest. Many starts were proposed by a learned potential, and r²SCAN found every structure here, with a cutoff of 330 eV, coarse grids and a held total spin. Energies are single points at those structures, with a free spin and the program's search for lower electronic states, in r²SCAN, r²SCAN+rVV10 and PBEsol at 570 eV, and in HSE06 and DD-PBE0 at 510 eV. (The cutoffs are smooth, and the program's warnings quote their upper ends, 10% higher.) Another method may prefer another site, spin or path than r²SCAN's. DD-PBE0 is PBE0 with 1/ε∞ of exact exchange, here 0.14. A full shell with a wide gap was tested for a magnetic state only in r²SCAN. There is no spin–orbit coupling, and no thermal or zero-point term. A cell's highest filled and lowest empty Kohn–Sham levels are given where they lie at the guest, shifted for its images, which can put them outside the gap.", "cells": "The film is modelled by 6 periodic cells, with no surface, which were chosen from 10 for a low energy and a wide gap. First a learned NEP potential quenched them from the melt at a median rate of about 0.5 K/ps under 0.3 GPa, and the learned PET-MAD-S 1.6 annealed those. r²SCAN, in an earlier build of our DFT code, then aged each by keeping whichever of over 100 local disturbances lowered it, and r²SCAN+rVV10 relaxed it to zero stress. This record uses 2 of them.", "check_against_measurements": "This film and charge haven't been checked. In the method's main check, which it missed, singly charged ions' barriers in SiO₂ and As₂Se₃ were about a quarter too low. Six looser comparisons were from 56% too low to 31% too high, and four disputed or doubtful measurements were missed by factors of 2 to 9.", "known_errors": "Cells' barriers scatter by a median 21% of their mean. A missed chain leaves a barrier too high, and a missed site too low. Searched twice as hard from another seed, 11 barriers under 2.8 eV moved by a mean of 7% (37% at worst). Higher ones are usually too high: 11 moved by a mean of 12% (39% at worst), mostly downwards. The RPA, at r²SCAN's structures, differed from 113 full shells' barriers by a mean of 4%, and VASP's r²SCAN from 14 barriers by 1%. In cells four times as large, 9 barriers at charge +1 moved by a mean of 1.4%, and 3 other saddles weren't found again. Real films have rarer and deeper traps, and other defects, than a few small cells do.", "film_alone": {"atoms_in_a_cell": {"As": 30, "Ge": 20, "Se": 50}, "density_g_per_cm3": 4.48, "r²SCAN_permittivity_at_Γ_as_a_median_of_three_cells": {"static": 9.21, "optical": 6.99}, "gap_at_Γ_eV": {"r²SCAN": 1.32, "r²SCAN+rVV10": 1.31, "PBEsol": 1.06, "HSE06": 1.78, "DD-PBE0": 1.85}, "flaws_summed_over_these_cells": {"As with 4 bonds": 1, "Ge with 3 bonds": 2, "Ge with 2 bonds": 2, "Se with 3 bonds": 3, "Se with 1 bonds": 2}}, "definitions": "A cell's barrier is the highest top on the lowest chain of hops found that takes the guest from its lowest site to a site at least 10 Å away, and counts from the lowest site. The search, in r²SCAN, pulled the guest from the low sites in many directions, ran elastic bands between some of them, converged the saddles that mattered, and relaxed to both sides of each. The other methods were run only at the first site and r²SCAN's one or two highest tops, so they can miss their own highest. It's that atom's own barrier, with no field and no other defect. The charge is the whole cell's, and the barrier has no correction for its images. The film's strain energy is that of its atoms as they stand, with the guest taken away, over the untouched film. Its lasting change compares the last site with the first, each emptied and relaxed. Two of the film's atoms count as bonded up to 0.33 Å over their covalent radii's sum, unless both are Si, Ge, B or P and they share two or more N, O or C neighbours. A bond is listed as broken or made only if their distance also changes by over 0.5 Å, and a metal's contacts with metals, Si or Ge aren't listed.", "this_charge's_mean_energy_over_the_stablest_at_mid-gap_eV": {"r²SCAN": 0.0, "HSE06": 0.0}, "mean_barrier_eV": {"r²SCAN": 1.34, "r²SCAN+rVV10": 1.33, "PBEsol": 1.41, "HSE06": 1.39, "DD-PBE0": 1.41}, "methods_spread_percent_of_r²SCAN's": 6, "methods_agree_on_the_cells'_order": true, "rates": {"about": "log₁₀ of the rate a second of such a move, from each method's mean barrier, with an assumed prefactor of 10¹³ a second, no field, and the film and the charge unchanged. An error of 0.2 eV is 1.5 powers of ten at 400 °C.", "100 °C": {"r²SCAN": -5.1, "r²SCAN+rVV10": -5.0, "PBEsol": -6.0, "HSE06": -5.8, "DD-PBE0": -6.0, "r²SCAN's_slowest_and_fastest_cells": [-8.3, -1.9]}, "400 °C": {"r²SCAN": 3.0, "r²SCAN+rVV10": 3.0, "PBEsol": 2.4, "HSE06": 2.6, "DD-PBE0": 2.4, "r²SCAN's_slowest_and_fastest_cells": [1.2, 4.7]}}, "by_cell": {"cell 1": {"search": "182 pulls and 14 bands met 145 sites and 21 converged saddles, in 13,399 force calls, of which the last 3,902 gained little or nothing.", "barrier_eV": {"r²SCAN": 1.58, "r²SCAN+rVV10": 1.56, "PBEsol": 1.62, "HSE06": 1.66, "DD-PBE0": 1.62}, "r²SCAN": {"lowest_site": {"film's_bonds_changed": {"broken": {"As–Ge": 1, "As–Se": 2, "Ge–Se": 3}, "made": {"As–As": 1, "As–Se": 1, "Ge–Se": 1}}, "neighbours_Å": "Se 2.55, Ge 2.61, Se 2.61, Se 2.62, Se 2.65, Se 2.65", "guest's_Bader_charge_e": 1.19, "cell's_moment_μB": 3.0, "guest's_Hirshfeld_moment_μB": 2.52, "highest_filled_level": {"over_the_film's_valence_edge_eV": 0.28, "share_on_the_guest": 0.57}, "film's_strain_energy_eV": 2.19, "atoms_within_3.6_Å_of_the_guest_xyz": "Se -2.25 -1.06 0.56; Ge 1.90 1.75 0.37; Se 1.25 -2.06 1.01; Se 0.76 -0.84 -2.37; Se -1.25 2.02 -1.15; Se -0.62 0.78 2.46; Ge -0.90 -1.72 2.69; Ge -0.30 1.15 -3.20"}, "highest_top": {"distance_from_the_lowest_site_Å": 3.0, "film's_bonds_changed_since_then": "none", "neighbours_Å": "Se 2.50, Se 2.55, Se 2.63, Se 2.65, Se 2.91", "guest's_Bader_charge_e": 1.22, "cell's_moment_μB": 3.0, "guest's_Hirshfeld_moment_μB": 2.64, "film's_strain_energy_eV": 2.17, "atoms_within_3.6_Å_of_the_guest_xyz": "Se 1.40 -1.54 1.38; Se 2.15 1.34 0.26; Se -0.02 0.48 -2.59; Se -1.46 0.31 2.19; Se -0.83 -2.76 -0.38"}, "hops": [{"top_eV": 1.58, "neighbours_at_the_top_Å": "Se 2.50, Se 2.55, Se 2.63, Se 2.65, Se 2.91", "next_site_eV": 0.7, "neighbours_there_Å": "Se 2.51, Se 2.56, Se 2.57, Se 2.68, As 2.70", "guest_moves_Å": 4.6, "film's_largest_move_Å": 0.8, "lesser_sites_passed": 1}, {"top_eV": 1.36, "neighbours_at_the_top_Å": "Se 2.50, As 2.52, Se 2.57, Se 2.62", "next_site_eV": 0.92, "neighbours_there_Å": "As 2.49, Se 2.57, Se 2.58, Se 2.62, Se 2.68", "guest_moves_Å": 1.2, "film's_largest_move_Å": 1.9}, {"top_eV": 1.46, "neighbours_at_the_top_Å": "As 2.50, Se 2.57, Se 2.60, Se 2.63", "next_site_eV": 0.65, "neighbours_there_Å": "Se 2.62, As 2.64, Se 2.69, Se 2.72, Se 2.73, Se 2.78, Ge 2.95", "guest_moves_Å": 1.8, "film's_largest_move_Å": 1.1}, {"top_eV": 1.25, "neighbours_at_the_top_Å": "Se 2.49, Se 2.61, Se 2.62, Se 2.69, Ge 2.85, Ge 2.96, Ge 3.02", "next_site_eV": 0.81, "neighbours_there_Å": "Ge 2.50, Se 2.50, Ge 2.59, Se 2.64, As 2.67, Se 2.70", "guest_moves_Å": 2.3, "film's_largest_move_Å": 0.8}, {"top_eV": 1.49, "neighbours_at_the_top_Å": "Se 2.45, Ge 2.48, Se 2.49, As 2.57, Ge 3.02", "next_site_eV": 0.16, "neighbours_there_Å": "Se 2.52, As 2.58, Ge 2.59, Se 2.60, Se 2.67", "guest_moves_Å": 2.8, "film's_largest_move_Å": 0.5, "lesser_sites_passed": 1}, {"top_eV": 1.42, "neighbours_at_the_top_Å": "Se 2.67, Se 2.70, Se 2.71, Se 2.75, Ge 2.85, Se 2.95, Se 3.21", "next_site_eV": 1.34, "neighbours_there_Å": "Se 2.65, Se 2.66, Se 2.73, Se 2.77, Se 2.80, Se 2.83, Ge 3.29", "guest_moves_Å": 1.8, "film's_largest_move_Å": 1.6}], "film's_bonds_changed_at_the_end": {"broken": {"As–As": 1, "As–Se": 1, "Ge–Se": 1}, "made": {"As–Se": 2, "Ge–Se": 1}}, "lasting_change_in_the_film_eV": 0.0}}, "cell 2": {"search": "4 paths that a learned potential proposed, 146 pulls and 8 bands met 127 sites and 17 converged saddles, in 10,079 force calls, of which the last 3,762 gained little or nothing.", "barrier_eV": {"r²SCAN": 1.11, "r²SCAN+rVV10": 1.1, "PBEsol": 1.2, "HSE06": 1.11, "DD-PBE0": 1.2}, "r²SCAN": {"lowest_site": {"film's_bonds_changed": {"broken": {"Ge–Se": 1}}, "neighbours_Å": "Se 2.49, Se 2.57, Se 2.58, Se 2.63, Se 2.67, Ge 2.79", "guest's_Bader_charge_e": 1.24, "cell's_moment_μB": 3.0, "guest's_Hirshfeld_moment_μB": 2.43, "highest_filled_level": {"over_the_film's_valence_edge_eV": 0.41, "share_on_the_guest": 0.44}, "film's_strain_energy_eV": 2.41, "atoms_within_3.6_Å_of_the_guest_xyz": "Se -1.85 -1.44 -0.85; Se 2.20 1.30 -0.29; Se -0.65 0.26 2.48; Se -1.08 2.35 -0.44; Se 1.43 -2.12 0.76; Ge 0.63 2.31 1.44; Ge -0.86 -2.96 0.55; As 0.90 2.61 -1.87; Ge 1.27 -1.05 2.93; As 0.24 0.73 -3.38"}, "highest_top": {"distance_from_the_lowest_site_Å": 5.8, "film's_bonds_changed_since_then": {"broken": {"Se–Se": 1}, "made": {"As–Se": 1, "Ge–Se": 1}}, "neighbours_Å": "Se 2.46, Se 2.63, Se 2.64, As 2.66, Ge 3.09, Se 3.19, Se 3.33", "guest's_Bader_charge_e": 1.22, "cell's_moment_μB": 3.0, "guest's_Hirshfeld_moment_μB": 2.6, "highest_filled_level": {"over_the_film's_valence_edge_eV": 0.39, "share_on_the_guest": 0.2}, "film's_strain_energy_eV": 2.19, "atoms_within_3.6_Å_of_the_guest_xyz": "Se -0.69 -2.20 -0.84; Se 0.12 1.68 2.02; Se 2.63 0.14 -0.13; As -0.10 1.89 -1.87; Ge 2.10 0.32 2.25; Se 1.21 -1.91 2.25; Se -3.07 0.44 -1.21; Ge 2.67 -2.29 0.37"}, "hops": [{"top_eV": 0.65, "neighbours_at_the_top_Å": "Se 2.47, Se 2.52, Se 2.58, Se 2.58, Se 2.97", "next_site_eV": 0.12, "neighbours_there_Å": "Se 2.43, Se 2.45, Se 2.48, Se 2.60, Se 2.62", "guest_moves_Å": 2.6, "film's_largest_move_Å": 1.4, "lesser_sites_passed": 2}, {"top_eV": 1.04, "neighbours_at_the_top_Å": "Se 2.43, Se 2.49, Se 2.50, Se 2.57, Se 2.65", "next_site_eV": 0.0, "neighbours_there_Å": "Se 2.49, Se 2.61, Se 2.63, Se 2.65, Se 2.66, As 3.21", "guest_moves_Å": 1.3, "film's_largest_move_Å": 1.8, "lesser_sites_passed": 1}, {"top_eV": 1.11, "neighbours_at_the_top_Å": "Se 2.46, Se 2.63, Se 2.64, As 2.66, Ge 3.09, Se 3.19, Se 3.33", "next_site_eV": 0.45, "neighbours_there_Å": "Se 2.47, Se 2.62, Se 2.73, As 2.75, Se 2.78, Se 2.84, Ge 2.84, Ge 3.01", "guest_moves_Å": 2.8, "film's_largest_move_Å": 1.5, "lesser_sites_passed": 2}, {"top_eV": 0.89, "neighbours_at_the_top_Å": "Se 2.50, Se 2.54, Se 2.64, Se 3.08, Ge 3.09, As 3.23", "next_site_eV": 0.35, "neighbours_there_Å": "Se 2.51, Se 2.61, Se 2.62, As 2.68, Se 2.74, Se 2.95", "guest_moves_Å": 3.2, "film's_largest_move_Å": 2.5, "lesser_sites_passed": 1}, {"top_eV": 1.06, "neighbours_at_the_top_Å": "Se 2.49, Se 2.54, Se 2.55, Se 2.84, Se 3.12", "next_site_eV": 0.49, "neighbours_there_Å": "Se 2.47, Se 2.50, Se 2.58, Se 2.65, Se 2.73, As 2.83", "guest_moves_Å": 2.9, "film's_largest_move_Å": 0.9, "lesser_sites_passed": 1}, {"top_eV": 1.07, "neighbours_at_the_top_Å": "Se 2.46, Se 2.52, Se 2.59, As 2.80, As 3.01, Se 3.18", "next_site_eV": 0.97, "neighbours_there_Å": "Se 2.46, Se 2.62, Se 2.65, As 2.65, Se 2.75, As 2.96", "guest_moves_Å": 1.8, "film's_largest_move_Å": 1.5}], "film's_bonds_changed_at_the_end": {"broken": {"Se–Se": 1}, "made": {"Ge–Se": 1}}, "lasting_change_in_the_film_eV": -0.99}}}, "doubts": ["Some of these results are doubtful; see the notes after them."], "notes_on_the_results": {"doubts": ["At the lowest site in cell 1, the guest binds to or undoes a flaw of the cell's own (Ge with 3 bonds, Se with 3 bonds), which may hold some of the charge, and may be rarer in a real film."]}, "run_times": ["further relaxations at one charge, in r²SCAN at the searches' cutoff, in our DFT code, 2 runs (101 atoms): 351 to 407 s each on one H100.", "a stretch of the search for hops, in r²SCAN at the searches' cutoff, in our DFT code, 4 runs (101 atoms): 1,109 to 2,045 s each on one H100.", "bands that could complete a lower chain, in r²SCAN at the searches' cutoff, in our DFT code (101 atoms): 109 s on one H100.", "single points in r²SCAN, with the search for lower states, in our DFT code, 7 runs (100 to 101 atoms): 235 to 3,334 s each on 8 vCPUs (AMD EPYC 9755).", "single points in r²SCAN, then r²SCAN+rVV10, then PBEsol, with the search for lower states, in our DFT code, 6 runs (101 atoms): 633 to 1,679 s each on 8 vCPUs (AMD EPYC 9755).", "single points in HSE06, then DD-PBE0, with the search for lower states, in our DFT code, 6 runs (101 atoms): 47 to 78 s each on one H100.", "relaxations of the film with the guest taken out, in r²SCAN at the searches' cutoff, in our DFT code, 2 runs (100 atoms): 1,212 to 1,338 s each on 4 vCPUs (AMD EPYC 9755).", "searches for saddles and their ends with a learned potential, and not DFT, 2 runs (101 atoms): 165 to 306 s each on one shared H100.", "saddles from proposed paths, in r²SCAN at the searches' cutoff, in our DFT code (101 atoms): 392 s on one H100."]}